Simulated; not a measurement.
{"formula": "MnFe3", "space_group": "P4/mmm", "property": "magnetic ground state among collinear orders", "method": {"name": "r²SCAN", "program": "dft", "known_error": "On metals of V to Ni other than oxides and halides in our tests, it told rightly whether a magnet has a net moment or is an antiferromagnet in 82 of 96, made strong magnets' net moments 14% too large on average, and gave moments to 13 of 22 that have no magnetic order. Its competing phases and elements may have used any of our builds. Put on one zero, their energies agreed within 0.13 meV per atom in nine of ten, but about one magnetic run in fifty ended in another state."}, "notes": ["The moments are spins alone, and a site's is that within a sphere whose radius is about 0.4 of its atom's shortest bond.", "A label such as Fe1 counts that element's sites, in the structure's order.", "r²SCAN puts the magnetic metals Cr, Fe and Co too low in energy beside many of their compounds, so one that has been made can seem unstable, most of all where that element is among its competing phases.", "Plain r²SCAN's moments in the antiferromagnetic metals that we tested were about right where the measured ones are large, but 1 to 2 μB too high where those are about 2 μB or less. Plain r²SCAN also gives moments, small or large, to many metals that have no magnetic order."], "caution": "Some of these results are doubtful; see the notes after them.", "structure": {"cell": {"a": 2.881, "c": 5.852}, "sites": [["Mn", "1a", 0, 0, 0], ["Fe", "1b", 0, 0, 0.5], ["Fe", "2h", 0.5, 0.5, 0.2597]], "relaxed_in": "r²SCAN", "starting_structure": "a calculated one from the Materials Project"}, "values": {"magnetic_order": "antiferromagnetic", "kind_of_order_is_decided_in_this_method": true, "net_moment_μB_per_formula_unit": 0.0, "site_moments_μB": {"Mn": [3.18, -3.18], "Fe1": [2.72, -2.72], "Fe2": [2.83, -2.83, 2.79, -2.79]}, "list_of_orders": [{"order": "the ground state's order (spins opposed in none of the Fe1–Fe2 pairs at 2.48 Å, half of the Fe2–Mn pairs at 2.54 Å and none of the Mn–Mn pairs at 2.88 Å)", "energy_meV_per_magnetic_atom": -54}, {"order": "parallel spins", "energy_meV_per_magnetic_atom": 0}, {"order": "Fe opposed to Mn (spins opposed in none of the Fe1–Fe2 pairs at 2.48 Å, all of the Fe2–Mn pairs at 2.54 Å and none of the Mn–Mn pairs at 2.88 Å)", "energy_meV_per_magnetic_atom": 15.1}, {"order": "spins opposed in all of the Fe1–Fe2 pairs at 2.48 Å, none of the Fe2–Mn pairs at 2.54 Å and none of the Mn–Mn pairs at 2.88 Å", "energy_meV_per_magnetic_atom": 298}]}, "ground_state": {"method": "r²SCAN", "program": "dft", "energy_above_hull_meV_per_atom": 79}, "notes_on_the_results": {"notes": ["By their coarse meshes of k-points, the list's energies can be several meV off.", "Spins are parallel out to 2.48 Å, and opposed in half of the Fe2–Mn pairs at 2.54 Å and in none of the Fe2–Fe2 pairs at 2.81 Å.", "This is the lowest state found from 34 collinear starts. The list's distances and energies, per Mn or Fe atom, are from rougher runs with fewer k-points, on one structure close to the final one. With the two compared states relaxed and with the full k-points, this state lies 42 meV per Mn or Fe atom below parallel spins. The list leaves out further states, from +70 up.", "In its magnetic order, a distortion shifts atoms by up to 0.02 Å, which is averaged out in the structure that is given."]}}